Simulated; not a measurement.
{"formula": "Zr2PtZn", "space_group": "P4/mmm", "property": "optical response and colour of a metal", "method": {"name": "r²SCAN", "program": "dft", "known_error": "In our tests on 21 metals, its reflectance near 633 nm missed the measured one by 4 percentage points in the median, but by 19 to 28 in copper, TiN and AuAl₂, and in an earlier test by 38 in VN."}, "notes": ["The spectrum is that of independent particles, without local fields or spin–orbit coupling. The free electrons' damping isn't calculated, but taken as 0.1 eV. The transitions between bands are smeared by 0.1 eV, and their lifetimes, which would smooth peaks and dips, are left out.", "A reflectance is a flat surface's at normal incidence, and the colour is that of its mirror reflection in daylight. They and ε are means over polarisations. The film is free-standing and has that mean ε, and the sunlight is AM1.5G. The sphere is far smaller than the wavelength, and a value for a range is a mean over photon energy.", "The lowest plasmon is taken as the first energy at which ε₁ rises through zero with an ε₂ under 2, or under 5 if that zero is sharp. The strongest peak of energy loss can lie far higher. Over 8 eV ε₁ often grazes zero, so the plasmon can be many eV wide, and another zero could have counted. Its energy hasn't been tested against measurement."], "structure": {"cell": {"a": 3.409, "c": 6.352}, "sites": [["Zr", "2g", 0, 0, 0.2492], ["Pt", "1c", 0.5, 0.5, 0], ["Zn", "1d", 0.5, 0.5, 0.5]], "relaxed_in": "r²SCAN", "starting_structure": "a calculated one from the Alexandria database"}, "values": {"unscreened_plasma_energy_of_free_electrons_eV": 4.68, "least_unscreened_plasma_energy_over_polarisations_eV": 4.4, "polarisation_of_plasmon_and_onset": "none, as they are those of the mean ε", "lowest_plasmon_eV": 13.64, "interband_onset_eV": null, "reflectance_percent": {"450 nm": 44, "550 nm": 56, "633 nm": 59, "650 nm": 59}, "permittivity_at_633_nm": {"ε1": -5.0, "ε2": 21}, "interband_ε2": {"0.5 eV": 53, "0.75 eV": 44, "1 eV": 36, "1.25 eV": 27, "1.5 eV": 24, "2 eV": 20, "3 eV": 11, "5 eV": 13}, "plasmonic_quality_−ε1/ε2_at_633_nm": 0.24, "colour_CIELAB": {"L*": 80, "a*": -1, "b*": 11, "C*": 11}, "sunlight_absorbed_by_an_opaque_piece_percent": 41, "daylight_through_a_10_nm_film_percent": 26, "width_of_hyperbolic_range_eV": 0.0, "absorption_of_a_small_sphere_in_water_um2_per_um3": {"400 to 700 nm": 19, "700 to 1350 nm": 5.2}, "mean_interband_ε2_from_800_to_2500_nm": 35}, "ground_state": {"method": "r²SCAN", "program": "dft", "energy_above_hull_meV_per_atom": 111, "magnetic_order": "none"}, "notes_on_the_results": {"notes": ["The free electrons' plasma energy is 4.68 eV (4.8 across c and 4.4 along c). The mean ε₁ first rises through zero at 2.83 eV, but with an ε₂ of 10 that is too damped to count as a plasmon. The lowest zero that is sharp, or has little loss, is the plasmon at 13.64 eV.", "Up to 8 eV, the mean ε₂ of the transitions between bands has a local peak of 14 at 4.7 eV. It is already over 1 at 0.3 eV, the lowest energy that is looked at, so no onset is given. A clear window, in which it stays under 1 just above the plasmon, is looked for only where the plasmon lies under 5 eV.", "The absorption of a small sphere of it in water has no strong, clear peak between 0.5 and 5 eV, but rises to 39 μm² per μm³ by 5 eV. The sphere's plasmon needs ε₁ near −3.5 and a small ε₂.", "From 2.78 eV to 3.23 eV, ε₁ is negative for one polarisation and positive for another, and that is the widest of several such stretches. But to count as hyperbolic it has to be larger in size than ε₂ in both, and no such range is 0.05 eV wide. Within that stretch it comes nearest at 2.81 eV, where ε is −0.34 + 10i across c and 0.34 + 9.9i along c."]}, "run_times": {"this_property": ["r²SCAN single point with independent-particle optics (4 atoms, 810 k-points, 405-point k-mesh for the optics, 66 bands, k·p interpolation between the k-points): 55 s on 4 vCPUs (Intel Xeon)."]}}